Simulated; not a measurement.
{"material": "Re3N", "structure_type": "space group P-6m2", "space_group": "P-6m2 (187)", "method": "Plane-wave PAW DFT, on a perfect, fully ordered crystal. r²SCAN, PBEsol and RPBE each relaxed it at 0 K within its space group, and searched its primitive cell for a lower electronic or magnetic state. Each keeps its own lattice. The main method is r²SCAN, whose lattice and moments any further method takes, with no such search. Spin–orbit coupling is left out unless it's named. Each film or square line is a flawless single crystal at 295 K, with the bulk's bands, and with walls that are assumed to scatter every electron diffusely. Grain boundaries, liners, surface states and confinement are left out, so the narrowest widths only show that model's limit. It's solved in the relaxation-time approximation, in which each state takes the transport time of the nearest patch of the Fermi surface in the bulk's full Boltzmann solution for scattering by phonons. A mean is over 192 evenly spread orientations, as for long grains in series.", "lab_check": "This model passed its lab check on elemental metals' films. With diffuse faces the main method differed from 16 measured rises in resistivity of thin single-crystal films, of 6 elemental metals and nearly all from one laboratory, by 39% on average (12 too low), where our limit for passing is 50%, and gave about half of the one magnet's. It differed from 12 less certain values by a factor of 1.5 on average. An earlier study of this model missed a stricter limit on more films. Lines are unchecked. No compound has a firm check.", "conventional_cell_by_method": {"r²SCAN": {"a_A": 2.8126, "c_A": 7.1315}, "PBEsol": {"a_A": 2.8029, "c_A": 7.1084}, "RPBE": {"a_A": 2.8394, "c_A": 7.1925}}, "primitive_cell_in_r²SCAN": {"vectors_A": [[2.8126, 0.0, 0.0], [-1.4063, 2.4358, 0.0], [0.0, 0.0, 7.1315]], "fractional_sites": [["Re", 0.0, 0.0, 0.0], ["Re", 0.3333, 0.6667, 0.3015], ["Re", 0.3333, 0.6667, 0.6985], ["N", 0.0, 0.0, 0.5]]}, "largest_difference_from_a_fuller_solution_on_the_Cartesian_axes_at_5_to_20_nm_percent": {"r²SCAN": 0.6, "PBEsol": 0.7, "RPBE": 0.7, "r²SCAN with spin–orbit coupling": 0.6}, "widths_nm": [2, 3, 4, 5, 7, 10, 15, 20, 30, 50], "mean_resistivity_uohm_cm": {"r²SCAN": {"bulk": 14.8, "film": [36.7, 29.9, 26.2, 24.0, 21.3, 19.2, 17.6, 16.9, 16.1, 15.5], "line": [60.7, 45.4, 37.7, 33.0, 27.6, 23.6, 20.4, 18.9, 17.4, 16.3]}, "PBEsol": {"bulk": 13.6, "film": [35.1, 28.4, 24.9, 22.6, 20.0, 18.0, 16.5, 15.7, 14.9, 14.4], "line": [58.8, 43.8, 36.2, 31.6, 26.3, 22.3, 19.2, 17.7, 16.3, 15.1]}, "RPBE": {"bulk": 16.0, "film": [38.5, 31.4, 27.7, 25.3, 22.6, 20.5, 18.9, 18.1, 17.4, 16.8], "line": [62.8, 47.2, 39.3, 34.5, 29.0, 24.9, 21.7, 20.2, 18.7, 17.6]}, "r²SCAN with spin–orbit coupling": {"bulk": 15.7, "film": [38.0, 31.0, 27.3, 25.0, 22.3, 20.3, 18.6, 17.9, 17.1, 16.5], "line": [62.1, 46.7, 38.9, 34.1, 28.7, 24.6, 21.5, 19.9, 18.5, 17.3]}}, "least_and_most_of_the_orientations_tried_in_r²SCAN_uohm_cm": {"film": {"5 nm": [13.7, 27.9], "10 nm": [12.2, 22.3], "20 nm": [11.4, 19.4]}, "line": {"5 nm": [16.5, 36.9], "10 nm": [13.5, 25.9], "20 nm": [12.1, 20.9]}}, "by_top_face_in_r²SCAN_uohm_cm": {"(0001), with the current along [11-20]": {"film": {"5 nm": 21.9, "10 nm": 19.4, "20 nm": 18.0}, "line": {"5 nm": 33.1, "10 nm": 24.8, "20 nm": 20.6}}, "(0001), with the current at right angles to [11-20]": {"film": {"5 nm": 21.9, "10 nm": 19.4, "20 nm": 18.0}, "line": {"5 nm": 34.0, "10 nm": 25.1, "20 nm": 20.7}}, "(10-10), with the current along [-12-10]": {"film": {"5 nm": 26.7, "10 nm": 21.8, "20 nm": 19.2}, "line": {"5 nm": 33.2, "10 nm": 24.8, "20 nm": 20.6}}, "(10-10), with the current at right angles to [-12-10]": {"film": {"5 nm": 13.7, "10 nm": 12.2, "20 nm": 11.4}, "line": {"5 nm": 16.5, "10 nm": 13.5, "20 nm": 12.1}}, "(11-20), with the current along [1-100]": {"film": {"5 nm": 27.9, "10 nm": 22.3, "20 nm": 19.4}, "line": {"5 nm": 34.0, "10 nm": 25.1, "20 nm": 20.7}}, "(11-20), with the current at right angles to [1-100]": {"film": {"5 nm": 13.7, "10 nm": 12.2, "20 nm": 11.5}, "line": {"5 nm": 16.5, "10 nm": 13.5, "20 nm": 12.1}}, "(10-11), with the current along [-12-10]": {"film": {"5 nm": 27.0, "10 nm": 21.9, "20 nm": 19.2}, "line": {"5 nm": 33.5, "10 nm": 25.0, "20 nm": 20.7}}, "(10-11), with the current at right angles to [-12-10]": {"film": {"5 nm": 17.7, "10 nm": 14.4, "20 nm": 12.8}, "line": {"5 nm": 21.2, "10 nm": 16.2, "20 nm": 13.7}}}, "mean_resistivity_of_a_10_nm_line": {"range_across_methods_as_percent_of_their_mean": 11.0, "over_copper's_in_the_same_functional": {"r²SCAN": 2.9, "PBEsol": 2.78, "RPBE": 2.87, "r²SCAN with spin–orbit coupling": 3.03}}, "mean_resistivity_of_a_5_nm_line": {"range_across_methods_as_percent_of_their_mean": 8.8, "over_copper's_in_the_same_functional": {"r²SCAN": 2.27, "PBEsol": 2.2, "RPBE": 2.23, "r²SCAN with spin–orbit coupling": 2.35}}, "run_times": ["r²SCAN relaxation of the crystal, with a search for lower electronic states, in the DFT code (4 atoms): 92 s on 32 vCPUs (AMD EPYC 9755).", "PBEsol relaxation of the crystal, with a search for lower electronic states, in the DFT code (4 atoms): 55 s on 32 vCPUs (AMD EPYC 9755).", "RPBE relaxation of the crystal, with a search for lower electronic states, in the DFT code (4 atoms): 94 s on 32 vCPUs (Intel Xeon).", "r²SCAN phonons and phonon-limited resistivity, in the DFT code (4 atoms): 808 s on 32 vCPUs (Intel Xeon).", "PBEsol phonons and phonon-limited resistivity, in the DFT code (4 atoms): 1,397 s on 32 vCPUs (Intel Xeon).", "RPBE phonons and phonon-limited resistivity, in the DFT code (4 atoms): 80 s on one H100.", "r²SCAN with spin–orbit coupling phonons and phonon-limited resistivity, in the DFT code (4 atoms): 5,952 s on 32 vCPUs (AMD EPYC 9755)."]}